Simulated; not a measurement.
{"formula": "Li2YBiTe4", "space_group": "P2/m", "property": "spin–orbit splittings at the band edges", "method": {"name": "r²SCAN with spin–orbit coupling", "program": "dft", "known_error": "In our tests on 11 semiconductors with no atom heavier than tellurium, r²SCAN's split-off energies were typically 5% under the measured ones (in Carrier and Wei, arXiv:cond-mat/0403409), while its gaps are usually too narrow, and its spin splittings have had only one test against measurement (Sakano et al., arXiv:1205.3005)."}, "notes": ["The bands, and so the gap, were made self-consistent with spin–orbit coupling, with no atom moved.", "The crystal has an inversion, which with time reversal keeps every level twofold, so no band's spins are split.", "Coordinates of k are in the reciprocal axes of the conventional cell.", "The remaining notes are on the crystal's structure and ground state.", "Without spin–orbit coupling, the gap in r²SCAN+rVV10 of a compound of Pb, Bi or Po can be far wider than the real one, as it is in PbTe and Bi₂Te₃.", "With spin–orbit coupling a gap in r²SCAN+rVV10 is usually too narrow, so it needn't be nearer the real one than the gap without."], "caution": "Some of these results are doubtful; see the notes after them.", "structure": {"cell": {"a": 7.476, "b": 4.348, "c": 7.565, "beta": 109.72}, "sites": [["Li", "1a", 0, 0, 0], ["Li", "1f", 0, 0.5, 0.5], ["Y", "1e", 0.5, 0.5, 0], ["Bi", "1g", 0.5, 0, 0.5], ["Te", "2m", 0.2439, 0, 0.7505], ["Te", "2n", 0.2393, 0.5, 0.2428]], "relaxed_in": "r²SCAN+rVV10", "starting_structure": "a calculated one from the Alexandria database"}, "values": {"r²SCAN_gap_without_the_coupling_eV": 1.62, "r²SCAN_gap_with_the_coupling_eV": 1.1, "valence_top_at": "zone-boundary point k = (0, 0.5, 0)", "conduction_bottom_at": "Γ", "valence_spin_splitting_meV": 0, "valence_spin_splitting_coefficient_α_eV_Å": 0, "conduction_spin_splitting_meV": 0, "conduction_spin_splitting_coefficient_α_eV_Å": 0}, "ground_state": {"method": "r²SCAN+rVV10", "program": "dft", "energy_above_hull_meV_per_atom": 10, "magnetic_order": "none"}, "notes_on_the_results": {"notes": ["Without the coupling, the conduction edge at the zone-boundary point k = (0.5, 0, 0) has three levels within 1.05 eV. With it, the second pair of levels there lies 955 meV higher than the first, and the third 1.49 eV higher. The closest fit to one threefold level has a split-off energy of 944 meV. That doesn't count as a value, since levels so far apart may be unrelated, and fit by chance.", "Without the coupling, the valence edge isn't a threefold level that lies clear of the other bands, so it gets no split-off energy."]}, "run_times": {"this_property": ["r²SCAN single point, 2 runs (8 atoms): 8 s (48 k-points) and 17 s (168 k-points) on 4 vCPUs (Intel Xeon).", "r²SCAN single point with band energies, 2 runs (8 atoms, 48 k-points): 20 s (bands at 54 k-points) and 26 s (bands at 110 k-points) on 4 vCPUs (Intel Xeon).", "r²SCAN+SOC single point with band energies (8 atoms, 48 k-points, with a search for the band edges over many further k-points): 14 s on 16 vCPUs (Intel Xeon).", "Together these used 8.5 vCPU-minutes."]}}